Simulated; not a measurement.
{"formula": "YAgF4", "space_group": "Pnma", "property": "refractive index and optical absorption", "method": {"name": "r²SCAN by independent particles, moved to HSE06's gap, without excitons, local fields, phonons or spin–orbit coupling", "program": "dft", "known_error": "In our tests on 54 crystals with direct gaps over 1.2 eV, it missed the refractive index measured below the gap by 3% on average, while Abbe numbers were about a quarter too high, and absorption near the edge was often only half the measured."}, "notes": ["The onsets rest on HSE06's gap, which is too narrow in such halides, and leave out excitons, which lower a real edge and so take back part of that error. In our tests on five, that gap lay from 1.5 eV under the measured edge of absorption to 0.3 above it.", "The remaining notes are on the crystal's structure and ground state.", "r²SCAN puts Cu's and Ag's filled d levels too high, so such a compound's gap is typically 1 to 2 eV too narrow, and can close."], "caution": "Some of these results are doubtful; see the notes after them.", "values": {"refractive_index_at_long_wavelengths": 1.63, "electronic_permittivity": 2.66, "refractive_index_at_589_nm": 1.65, "refractive_index_at_589_nm_by_polarisation": {"along a": 1.65, "along b": 1.65, "along c": 1.64}, "birefringence_at_long_wavelengths": 0.014, "birefringence_at_589_nm": 0.016, "abbe_number": 67, "onset_of_direct_absorption_at_1_per_μm_eV": 5.21, "onset_above_band_gap_eV": 0.82, "onset_of_direct_absorption_at_10_per_μm_eV": 7.35, "direct_absorption_at_589_nm_per_μm": 0, "efficiency_of_an_ideal_solar_cell_0.5_μm_thick_by_direct_absorption_percent": 0.0}, "structure": {"cell": {"a": 5.818, "b": 3.562, "c": 15.075}, "sites": [["Ag", "4c", 0.2208, 0.25, 0.2066], ["Y", "4c", 0.2521, 0.25, 0.9381], ["F", "4c", 0.0115, 0.25, 0.0611], ["F", "4c", 0.0864, 0.25, 0.8055], ["F", "4c", 0.095, 0.25, 0.3641], ["F", "4c", 0.1391, 0.25, 0.5335]], "relaxed_in": "r²SCAN", "starting_structure": "a guess, made by putting other elements into another crystal's structure, and relaxing or resizing it with learned potentials"}, "ground_state": {"method": "r²SCAN", "program": "dft", "energy_above_hull_meV_per_atom": 0, "magnetic_order": "none"}, "notes_on_the_results": {"notes": ["Every transition is moved up by 1.50 eV, which makes the least direct gap 4.39 eV, as in HSE06. That is also its band gap.", "The transition across r²SCAN's least direct gap, at Γ, is forbidden or nearly so: its Kane energy 2|p|²/m is under 0.01 eV. The first transition at that point whose mean Kane energy is 1 eV or more lies 2.88 eV higher.", "Direct absorption that is under 1 per μm, but can still matter in a thick piece, begins at the least direct gap of 4.39 eV.", "Some polarisation reaches 1 per μm at 5.15 eV, and at 5.81 eV all of them do, a spread of 0.67 eV. By axis, it is first reached at 5.15 eV along a, 5.15 eV along b and 5.81 eV along c.", "Up to 11 eV, the mean ε₂, smoothed by 0.1 eV, has a peak of 1.3 at 9.1 eV.", "Spin–orbit coupling, which is left out, narrows the band gap by 0.08 eV, and may move the onsets by as much.", "The remaining notes are on the crystal's structure and ground state.", "An estimate puts this formula's other structure higher. It rests on a stored DFT result in the DFT code's r²SCAN."]}, "run_times": {"this_property": ["HSE06 single point with band energies (24 atoms, 30 k-points, bands at 6 k-points): 30 s on 16 vCPUs (AMD EPYC).", "r²SCAN single point with independent-particle optics (24 atoms, 48 k-points, 12-point k-mesh for the optics, 205 bands, k·p interpolation between the k-points): 84 s on 4 vCPUs (AMD EPYC).", "r²SCAN single point with independent-particle optics (24 atoms, 48 k-points, 1 k-point for the optics, 57 empty bands): 31 s on 4 vCPUs (AMD EPYC).", "Together these used 16 vCPU-minutes."]}}